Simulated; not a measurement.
{"formula": "MgMn6Nb4O18", "space_group": "P3", "property": "Bader charges", "method": {"name": "r²SCAN+U (U = 1.7 eV on Mn), with Bader's analysis of the density", "program": "our DFT code", "known_error": "In our tests on over 100 crystals, our DFT code's and VASP's mean charges of an element differed by 0.01 e in the median, and by about 0.3 e at most, in perchlorates, where our DFT code's match a calculation with all the electrons."}, "notes": ["Sites are numbered by element in the order of the structure's list, and are given only where an element's atoms differ by 0.05 e or more.", "A Bader charge is not an oxidation state: in a salt it's usually smaller, and in an alloy it also counts how the atoms share the space.", "Our own script averages the atoms' charges, and gives any maximum of the density on a bond between two like atoms of a non-metal or metalloid to those atoms.", "The remaining notes are on the crystal's structure and ground state.", "In our tests on oxides of divalent Mn or Ni, the gap in r²SCAN with a U was mostly too narrow, by up to 1.8 eV.", "r²SCAN+U can choose the wrong magnetic order, or give one to a crystal that really has none."], "caution": "The crystal's structure or ground state is in some doubt; see the notes after the results.", "values": {"mean_charges_e": {"Mg": 1.76, "Mn": 1.63, "Nb": 2.81, "O": -1.27}, "charges_of_unlike_sites_e": {"Mn1": 1.58, "Mn2": 1.59, "Mn3": 1.59, "Mn4": 1.98, "Mn5": 1.56, "Mn6": 1.5, "O1": -1.32, "O2": -1.26, "O3": -1.29, "O4": -1.22, "O5": -1.4, "O6": -1.12}, "mean_basin_volumes_Å3": {"Mg": 4.6, "Mn": 9.4, "Nb": 9.4, "O": 13.5}}, "structure": {"cell": {"a": 5.217, "c": 14.501}, "sites": [["Mg", "1a", 0, 0, 0.0111], ["Mn", "1a", 0, 0, 0.2149], ["Mn", "1a", 0, 0, 0.6998], ["Mn", "1b", "1/3", "2/3", 0.1955], ["Mn", "1b", "1/3", "2/3", 0.5133], ["Mn", "1b", "1/3", "2/3", 0.7094], ["Mn", "1b", "1/3", "2/3", 0.9198], ["Nb", "1c", "2/3", "1/3", 0.0577], ["Nb", "1c", "2/3", "1/3", 0.3393], ["Nb", "1c", "2/3", "1/3", 0.5519], ["Nb", "1c", "2/3", "1/3", 0.8446], ["O", "3d", -0.0127, 0.3093, 0.1083], ["O", "3d", 0.0237, 0.6583, 0.6069], ["O", "3d", 0.3458, 0.0109, 0.7835], ["O", "3d", 0.3596, 0.3429, 0.2792], ["O", "3d", 0.3727, 0.3115, 0.9497], ["O", "3d", 0.4223, 0.0165, 0.4555]], "relaxed_in": "r²SCAN+U (U = 1.7 eV on Mn)", "starting_structure": "a calculated one from the Materials Project"}, "ground_state": {"method": "r²SCAN+U", "program": "our DFT code", "energy_above_hull_meV_per_atom": 86, "magnetic_order": "ferrimagnetic", "kind_of_order_is_decided_in_this_method": false}, "notes_on_the_results": {"notes": ["The remaining notes are on the crystal's structure and ground state.", "The crystal's relaxation moved far from the starting structure.", "The magnetic order is undecided, since the lowest states are too close to rank with confidence."]}, "run_times": {"this_property": ["Our DFT code, r²SCAN+U single point with Bader charges (29 atoms, 150 k-points, spin-polarised): 55 s on 16 vCPUs (AMD EPYC)."]}}